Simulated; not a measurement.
{"formula": "LaZn4", "space_group": "I4/mmm", "property": "orbital make-up of the electronic states", "method": {"name": "r²SCAN, with Löwdin's projections of the states", "program": "our DFT code", "known_error": "In our tests on 61 crystals, our DFT code and VASP agreed within 0.05 eV on a centre and 1 point on a share nine times in ten, but another choice of orbitals often changes a share by 10 to 60% of itself, and typically moves a centre by 0.1 eV, or by 0.3 for an early metal's d and 0.7 for a metal's p."}, "notes": ["Our DFT code projects the states on free atoms' orbitals, made orthogonal by Löwdin's method, and our own script averages over energy, so counts and shares are approximate.", "A shell's centre is the mean energy of the middle 80% of its filled states, over all its element's atoms, and its marks are the means around their 10% and 90% points. Its count includes its share of the bonds, so a formally empty shell has one too.", "In our tests against measurement (in arXiv:1505.05245 and arXiv:2007.11150), r²SCAN put the d states of Zn and Cd 1.6 to 3.2 eV too high.", "Energies are from the Fermi level, and states are counted down to −12 eV, or −17 for La 5d and Zn 3d. A shell may have gaps between its marks, so its centre is a mean and needn't be a level. Weight in a distant band can pull a mark far out, and the centre too.", "Densities of states are of both spins, and are converged to about 5%, except beside narrow peaks and in dips. Those at the Fermi level are averaged over about 0.1 eV, so beside a steep edge they take in its tail.", "The d shell of La is wide enough to take in part of the neighbours' states, so its weight in the filled states and at the Fermi level can be too high.", "The f shell of La is empty in the free atom, so its count is mixed in from other states, and its weight in the filled states and at the Fermi level depends much on the projection.", "The remaining notes are on the crystal's structure and ground state.", "A measured crystal that otherwise matches it is reported with a distortion to a lower symmetry, which the calculated one lacks."], "caution": "Some of these results are doubtful; see the notes after them.", "values": {"filled_shells": {"La 5d": {"electrons_per_atom": 2.9, "centre_eV": -1.8, "lower_mark_eV": -6.0, "upper_mark_eV": -0.2}, "La 4f": {"electrons_per_atom": 0.2, "centre_eV": -1.35, "lower_mark_eV": -5.0, "upper_mark_eV": -0.2}, "Zn 3d": {"electrons_per_atom": 10.0, "centre_eV": -7.25, "lower_mark_eV": -7.7, "upper_mark_eV": -6.7}}, "states_at_the_fermi_level_per_eV_per_atom": 0.67, "mean_states_per_eV_per_atom_in_ranges_from_the_fermi_level": {"−1.5 to 0 eV": 0.54, "−0.3 to 0 eV": 0.79, "0 to 0.3 eV": 0.53, "0 to 1.5 eV": 0.36}, "shares_at_the_fermi_level_percent": {"La 5d": 53, "La 4f": 3, "Zn 3d": 1, "the rest": 42}, "states_at_the_fermi_level_per_eV_per_atom_of_its_element": {"La 5d": 1.77, "La 4f": 0.11, "Zn 3d": 0.012}}, "structure": {"cell": {"a": 4.367, "c": 10.155}, "sites": [["La", "2a", 0, 0, 0], ["Zn", "4d", 0, 0.5, 0.25], ["Zn", "4e", 0, 0, 0.3787]], "relaxed_in": "r²SCAN", "starting_structure": "a calculated one from the Alexandria database"}, "ground_state": {"method": "r²SCAN", "program": "our DFT code", "energy_above_hull_meV_per_atom": 7, "magnetic_order": "none"}, "notes_on_the_results": {"notes": ["Within 1.5 eV of the Fermi level the density of states, per eV and atom and averaged over about 0.1 eV, is highest (0.84) at −0.25 eV. It stays above half of that from −0.88 to +0.33 eV. Within 1.5 eV of the Fermi level it is lowest (0.24) at +1.25 eV.", "The rest of the states lies in shells that aren't named, such as most elements' outer s, or in no orbital, as between the atoms. At the Fermi level it is so large that the named shells are a poor description. Most metals' empty p shells aren't projected on, so their neighbours' counts and shares take in part of that weight.", "The remaining notes are on the crystal's structure and ground state.", "The crystal lies 7 meV per atom above another structure of this formula, a measured one (COD 2018489) in space group Cmcm."]}, "run_times": {"this_property": ["Our DFT code, r²SCAN single point with density of states (5 atoms, 9×9×9 k-mesh, 16×16×16 k-mesh for the density of states): 24 s on 4 vCPUs (AMD EPYC)."]}}